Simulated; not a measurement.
{"formula": "Na2Al2O(BO3)2", "space_group": "P-31c", "property": "lattice thermal conductivity", "of": {"temperature_K": 300}, "method": {"name": "harmonic phonons by finite displacements in r²SCAN", "program": "Our DFT code for the forces and phonopy 4.13 for the interpolation, with our own scripts for the force constants and sums", "known_error": "In our tests of r²SCAN, 11 of 136 crystals with a measured structure had an imaginary mode, and in 7 crystals whose lowest mode was at 20i to 73i cm⁻¹, VASP's lay within 9 cm⁻¹ of it."}, "notes": ["The remaining notes are on the crystal's structure and ground state.", "The gap in r²SCAN is typically 20 to 30% too narrow, by our tests."], "caution": "Some of these results are doubtful; see the notes after them.", "structure": {"cell": {"a": 4.821, "c": 15.237}, "sites": [["Na", "2a", 0, 0, 0.25], ["Na", "2b", 0, 0, 0], ["Al", "4f", "1/3", "2/3", 0.1372], ["B", "4f", "1/3", "2/3", 0.6021], ["O", "2c", "1/3", "2/3", 0.25], ["O", "12i", 0.0394, 0.3923, 0.6022]], "relaxed_in": "r²SCAN", "starting_structure": "a measured one from the Crystallography Open Database"}, "values": {"conductivity_W_per_m_K": null}, "ground_state": {"method": "r²SCAN", "program": "our DFT code", "energy_above_hull_meV_per_atom": 12, "magnetic_order": "none"}, "notes_on_the_results": {"notes": ["No conductivity was calculated, since the Boltzmann equation needs every phonon to be real.", "There are imaginary modes at 4 of the 4 wavevectors that were calculated. The lowest calculated mode is 71i cm⁻¹ at M. It has 60% of its kinetic energy on O and 36% on Na. So the crystal would distort at 0 K, unless zero-point motion prevents it. Heat can make such a structure stable, which harmonic phonons can't show."]}, "run_times": {"this_property": ["Our DFT code, r²SCAN single point (26 atoms, 72 k-points): 15 s on 4 vCPUs (AMD EPYC).", "Our DFT code, r²SCAN single point, 65 runs: from 8 s (26 atoms, 72 k-points) to 33 s (52 atoms, 36 k-points) on 16 vCPUs, summing to 21 min.", "Our DFT code, r²SCAN DFPT permittivity and Born charges with their ground state (26 atoms, 48 k-points, further k-points of its own for the field's response): 10 s on 16 vCPUs (AMD EPYC).", "phonopy, phonon spectrum and thermal properties from given force constants (26 atoms): 7 s on 4 vCPUs (AMD EPYC).", "phonopy, phonon density of states from given force constants (26 atoms): 4 s on 4 vCPUs (AMD EPYC).", "Together these used 5.7 vCPU-hours."]}}